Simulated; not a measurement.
{"material": "amorphous Lu₀.₆Ta₀.₄O₁.₁₆N₀.₅ on GaN", "family": "amorphous insulators on GaN and silicon carbide", "design": {"channel": "GaN", "host": "Lu", "guest": "Ta", "share": 0.4, "nitrogen": 0.3}, "what": "one periodic stack of amorphous Lu₀.₆Ta₀.₄O₁.₁₆N₀.₅ and GaN(0001), with two interfaces", "formula": "Ga120Lu24Ta16H18N142O52", "method": "Quenched from the melt with the learned potential PET-MAD, and partly relaxed in r²SCAN with the channel's inner planes held. The barriers use this stack's line-up, HSE06 edges for the channel, and dielectric-dependent PBE0 edges for the vibrating glass. The channel is two mirrored halves, whose backs are capped with hydrogen and face each other across a gap.", "check_against_measurements": {"summary": "Barriers for holes were compared with 18 photoemission values from three groups, mostly of simple oxides on GaN. A change of insulator within one group's values was 0.63 eV off, against 1.03 eV for predicting no change, but among the metal oxides alone it was hardly better than predicting no change. Barriers for electrons failed the same check (1.6 eV off, no better than no change), and oxynitrides, the interface's own dipole and the other properties are unchecked.", "properties": {"barrier for holes": {"bar": "missed, with an error in a change of 0.63 eV, where 0.5 was allowed and predicting no change gives 1.03", "least_change_taken_as_resolved": "0.65 eV"}}, "failed": {"barrier for electrons": "an error in a change of 1.63 eV, against a bar of 0.50 and 1.60 for predicting no change"}}, "known_limit": "Against 12 measured cases on GaN and SiC, ten of this method's conduction edges were within about 0.8 eV, as often high as low. MgO's was about 3 eV too low, and that of an oxide of Al and Ti 1.5 eV too high. So a change in the barrier for electrons between insulators was no better than predicting none.", "caveats": ["By our own rule, a cell is partly crystallised if its cations' strongest Bragg peak is over half a perfect crystal's. Glassy ones have 0.15 to 0.4 of it, and some lie between.", "The hybrid's gaps of these glasses can miss those of real films by about 2 eV either way. Silica's is 9.9 eV against a measured 8.9 (Afanas'ev and Stesmans, 2000), and MgO's barriers on GaN are 2.3 eV for holes and 0.1 for electrons, against a measured 1.2 and 2.8 (Supardan and colleagues, 2019)."], "quench_ps": 13.8, "partly_crystallised": false, "strongest_bragg_peak_of_the_cations": 0.253, "barriers_ev": {"electrons": 1.314, "holes": -0.36}, "r2scan_gap_at_one_k_point_ev": 1.226, "largest_force_left_ev_angstrom": 0.052, "structure_from_learned_potential": {"lattice_angstrom": [[9.567, 5.524, 0.0], [-9.567, 5.524, 0.0], [0.0, 0.0, 46.037]], "sites_fractional": [["Ga", 0.996, 0.5013, 0.6059], ["Ga", 0.1631, 0.8296, 0.611], ["Ga", 0.0067, 0.0023, 0.6109], ["Ga", 0.1637, 0.3327, 0.6069], ["Ga", 0.3342, 0.667, 0.6015], ["Ga", 0.3343, 0.1674, 0.6116], ["Ga", 0.4987, 0.4988, 0.608], ["Ga", 0.6661, 0.8315, 0.6126], ["Ga", 0.4986, 0.006, 0.611], ["Ga", 0.669, 0.3353, 0.6058], ["Ga", 0.8297, 0.6671, 0.6126], ["Ga", 0.8278, 0.1626, 0.6074], ["N", 0.1669, 0.6674, 0.5951], ["N", 0.3281, 0.9974, 0.5966], ["N", 0.1692, 0.1685, 0.5957], ["N", 0.3303, 0.4988, 0.5939], ["N", 0.5021, 0.8368, 0.5972], ["N", 0.4976, 0.3321, 0.5948], ["N", 0.666, 0.6682, 0.5965], ["N", 0.8339, 0.9952, 0.5967], ["N", 0.6638, 0.1652, 0.5937], ["N", 0.8331, 0.5068, 0.5946], ["N", 0.998, 0.8308, 0.5967], ["N", 0.9975, 0.3336, 0.5944], ["Ga", 0.1655, 0.6677, 0.5518], ["Ga", 0.3326, 0.9999, 0.5539], ["Ga", 0.1671, 0.1657, 0.5531], ["Ga", 0.3331, 0.4983, 0.5514], ["Ga", 0.5034, 0.8367, 0.5529], ["Ga", 0.4987, 0.3323, 0.5527], ["Ga", 0.6678, 0.6677, 0.5537], ["Ga", 0.8339, 0.9986, 0.5537], ["Ga", 0.6663, 0.1663, 0.5521], ["Ga", 0.8327, 0.5018, 0.5524], ["Ga", 0.9992, 0.8326, 0.554], ["Ga", 0.9994, 0.3328, 0.5522], ["N", 0.0, 0.5, 0.5391], ["N", 0.1667, 0.8333, 0.5391], ["N", 0.0, 0.0, 0.5391], ["N", 0.1667, 0.3333, 0.5391], ["N", 0.3333, 0.6667, 0.5391], ["N", 0.3333, 0.1667, 0.5391], ["N", 0.5, 0.5, 0.5391], ["N", 0.6667, 0.8333, 0.5391], ["N", 0.5, 0.0, 0.5391], ["N", 0.6667, 0.3333, 0.5391], ["N", 0.8333, 0.6667, 0.5391], ["N", 0.8333, 0.1667, 0.5391], ["Ga", 0.0, 0.5, 0.4966], ["Ga", 0.1667, 0.8333, 0.4966], ["Ga", 0.0, 0.0, 0.4966], ["Ga", 0.1667, 0.3333, 0.4966], ["Ga", 0.3333, 0.6667, 0.4966], ["Ga", 0.3333, 0.1667, 0.4966], ["Ga", 0.5, 0.5, 0.4966], ["Ga", 0.6667, 0.8333, 0.4966], ["Ga", 0.5, 0.0, 0.4966], ["Ga", 0.6667, 0.3333, 0.4966], ["Ga", 0.8333, 0.6667, 0.4966], ["Ga", 0.8333, 0.1667, 0.4966], ["N", 0.1667, 0.6667, 0.4827], ["N", 0.3333, 1.0, 0.4827], ["N", 0.1667, 0.1667, 0.4827], ["N", 0.3333, 0.5, 0.4827], ["N", 0.5, 0.8333, 0.4827], ["N", 0.5, 0.3333, 0.4827], ["N", 0.6667, 0.6667, 0.4827], ["N", 0.8333, 1.0, 0.4827], ["N", 0.6667, 0.1667, 0.4827], ["N", 0.8333, 0.5, 0.4827], ["N", 0.0, 0.8333, 0.4827], ["N", 1.0, 0.3333, 0.4827], ["Ga", 0.1667, 0.6667, 0.4402], ["Ga", 0.3333, 1.0, 0.4402], ["Ga", 0.1667, 0.1667, 0.4402], ["Ga", 0.3333, 0.5, 0.4402], ["Ga", 0.5, 0.8333, 0.4402], ["Ga", 0.5, 0.3333, 0.4402], ["Ga", 0.6667, 0.6667, 0.4402], ["Ga", 0.8333, 1.0, 0.4402], ["Ga", 0.6667, 0.1667, 0.4402], ["Ga", 0.8333, 0.5, 0.4402], ["Ga", 0.0, 0.8333, 0.4402], ["Ga", 1.0, 0.3333, 0.4402], ["N", 0.0, 0.5, 0.4263], ["N", 0.1667, 0.8333, 0.4263], ["N", 0.0, 0.0, 0.4263], ["N", 0.1667, 0.3333, 0.4263], ["N", 0.3333, 0.6667, 0.4263], ["N", 0.3333, 0.1667, 0.4263], ["N", 0.5, 0.5, 0.4263], ["N", 0.6667, 0.8333, 0.4263], ["N", 0.5, 0.0, 0.4263], ["N", 0.6667, 0.3333, 0.4263], ["N", 0.8333, 0.6667, 0.4263], ["N", 0.8333, 0.1667, 0.4263], ["Ga", 0.0, 0.5, 0.3838], ["Ga", 0.1667, 0.8333, 0.3838], ["Ga", 0.0, 0.0, 0.3838], ["Ga", 0.1667, 0.3333, 0.3838], ["Ga", 0.3333, 0.6667, 0.3838], ["Ga", 0.3333, 0.1667, 0.3838], ["Ga", 0.5, 0.5, 0.3838], ["Ga", 0.6667, 0.8333, 0.3838], ["Ga", 0.5, 0.0, 0.3838], ["Ga", 0.6667, 0.3333, 0.3838], ["Ga", 0.8333, 0.6667, 0.3838], ["Ga", 0.8333, 0.1667, 0.3838], ["N", 0.1667, 0.6667, 0.3699], ["N", 0.3333, 1.0, 0.3699], ["N", 0.1667, 0.1667, 0.3699], ["N", 0.3333, 0.5, 0.3699], ["N", 0.5, 0.8333, 0.3699], ["N", 0.5, 0.3333, 0.3699], ["N", 0.6667, 0.6667, 0.3699], ["N", 0.8333, 1.0, 0.3699], ["N", 0.6667, 0.1667, 0.3699], ["N", 0.8333, 0.5, 0.3699], ["N", 0.0, 0.8333, 0.3699], ["N", 1.0, 0.3333, 0.3699], ["H", 0.3333, 1.0, 0.3477], ["H", 0.1667, 0.1667, 0.3477], ["H", 0.3333, 0.5, 0.3477], ["H", 0.5, 0.8333, 0.3477], ["H", 0.6667, 0.6667, 0.3477], ["H", 0.6667, 0.1667, 0.3477], ["H", 0.8333, 0.5, 0.3477], ["H", 0.0, 0.8333, 0.3477], ["H", 1.0, 0.3333, 0.3477], ["Ga", 0.9876, 0.4869, 0.0019], ["Ga", 0.1592, 0.8283, 0.9992], ["Ga", 0.9979, 0.9962, 0.9972], ["Ga", 0.1716, 0.3279, 0.9985], ["Ga", 0.3137, 0.6524, 0.9986], ["Ga", 0.3445, 0.1691, 0.9994], ["Ga", 0.5021, 0.501, 0.9998], ["Ga", 0.6648, 0.8357, 0.0063], ["Ga", 0.4936, 0.9954, 0.0018], ["Ga", 0.6928, 0.3382, 0.0], ["Ga", 0.829, 0.6605, 0.0005], ["Ga", 0.8392, 0.193, 0.9972], ["N", 0.1565, 0.6623, 0.014], ["N", 0.327, 0.9949, 0.0139], ["N", 0.1683, 0.159, 0.0123], ["N", 0.3341, 0.4972, 0.0136], ["N", 0.49, 0.8234, 0.0127], ["N", 0.5142, 0.3374, 0.0126], ["N", 0.6662, 0.6695, 0.0143], ["N", 0.8338, 0.0095, 0.0094], ["N", 0.6626, 0.1597, 0.0144], ["N", 0.8352, 0.5051, 0.0176], ["N", 0.9939, 0.8328, 0.0135], ["N", 0.0116, 0.332, 0.0153], ["Ga", 0.165, 0.6663, 0.0563], ["Ga", 0.3314, 0.9994, 0.0564], ["Ga", 0.167, 0.1659, 0.0554], ["Ga", 0.3328, 0.4992, 0.0559], ["Ga", 0.4967, 0.8314, 0.0568], ["Ga", 0.5027, 0.3339, 0.0557], ["Ga", 0.6667, 0.665, 0.0571], ["Ga", 0.8362, 0.0039, 0.0559], ["Ga", 0.6666, 0.1664, 0.0566], ["Ga", 0.8335, 0.5006, 0.0583], ["Ga", 0.9995, 0.8334, 0.0559], ["Ga", 0.0022, 0.3333, 0.0568], ["N", 0.0, 0.5, 0.0703], ["N", 0.1667, 0.8333, 0.0703], ["N", 0.0, 0.0, 0.0703], ["N", 0.1667, 0.3333, 0.0703], ["N", 0.3333, 0.6667, 0.0703], ["N", 0.3333, 0.1667, 0.0703], ["N", 0.5, 0.5, 0.0703], ["N", 0.6667, 0.8333, 0.0703], ["N", 0.5, 0.0, 0.0703], ["N", 0.6667, 0.3333, 0.0703], ["N", 0.8333, 0.6667, 0.0703], ["N", 0.8333, 0.1667, 0.0703], ["Ga", 0.0, 0.5, 0.1128], ["Ga", 0.1667, 0.8333, 0.1128], ["Ga", 0.0, 0.0, 0.1128], ["Ga", 0.1667, 0.3333, 0.1128], ["Ga", 0.3333, 0.6667, 0.1128], ["Ga", 0.3333, 0.1667, 0.1128], ["Ga", 0.5, 0.5, 0.1128], ["Ga", 0.6667, 0.8333, 0.1128], ["Ga", 0.5, 0.0, 0.1128], ["Ga", 0.6667, 0.3333, 0.1128], ["Ga", 0.8333, 0.6667, 0.1128], ["Ga", 0.8333, 0.1667, 0.1128], ["N", 0.1667, 0.6667, 0.1267], ["N", 0.3333, 1.0, 0.1267], ["N", 0.1667, 0.1667, 0.1267], ["N", 0.3333, 0.5, 0.1267], ["N", 0.5, 0.8333, 0.1267], ["N", 0.5, 0.3333, 0.1267], ["N", 0.6667, 0.6667, 0.1267], ["N", 0.8333, 1.0, 0.1267], ["N", 0.6667, 0.1667, 0.1267], ["N", 0.8333, 0.5, 0.1267], ["N", 0.0, 0.8333, 0.1267], ["N", 1.0, 0.3333, 0.1267], ["Ga", 0.1667, 0.6667, 0.1692], ["Ga", 0.3333, 1.0, 0.1692], ["Ga", 0.1667, 0.1667, 0.1692], ["Ga", 0.3333, 0.5, 0.1692], ["Ga", 0.5, 0.8333, 0.1692], ["Ga", 0.5, 0.3333, 0.1692], ["Ga", 0.6667, 0.6667, 0.1692], ["Ga", 0.8333, 1.0, 0.1692], ["Ga", 0.6667, 0.1667, 0.1692], ["Ga", 0.8333, 0.5, 0.1692], ["Ga", 0.0, 0.8333, 0.1692], ["Ga", 1.0, 0.3333, 0.1692], ["N", 0.0, 0.5, 0.1831], ["N", 0.1667, 0.8333, 0.1831], ["N", 0.0, 0.0, 0.1831], ["N", 0.1667, 0.3333, 0.1831], ["N", 0.3333, 0.6667, 0.1831], ["N", 0.3333, 0.1667, 0.1831], ["N", 0.5, 0.5, 0.1831], ["N", 0.6667, 0.8333, 0.1831], ["N", 0.5, 0.0, 0.1831], ["N", 0.6667, 0.3333, 0.1831], ["N", 0.8333, 0.6667, 0.1831], ["N", 0.8333, 0.1667, 0.1831], ["Ga", 0.0, 0.5, 0.2257], ["Ga", 0.1667, 0.8333, 0.2257], ["Ga", 0.0, 0.0, 0.2257], ["Ga", 0.1667, 0.3333, 0.2257], ["Ga", 0.3333, 0.6667, 0.2257], ["Ga", 0.3333, 0.1667, 0.2257], ["Ga", 0.5, 0.5, 0.2257], ["Ga", 0.6667, 0.8333, 0.2257], ["Ga", 0.5, 0.0, 0.2257], ["Ga", 0.6667, 0.3333, 0.2257], ["Ga", 0.8333, 0.6667, 0.2257], ["Ga", 0.8333, 0.1667, 0.2257], ["N", 0.1667, 0.6667, 0.2396], ["N", 0.3333, 1.0, 0.2396], ["N", 0.1667, 0.1667, 0.2396], ["N", 0.3333, 0.5, 0.2396], ["N", 0.5, 0.8333, 0.2396], ["N", 0.5, 0.3333, 0.2396], ["N", 0.6667, 0.6667, 0.2396], ["N", 0.8333, 1.0, 0.2396], ["N", 0.6667, 0.1667, 0.2396], ["N", 0.8333, 0.5, 0.2396], ["N", 0.0, 0.8333, 0.2396], ["N", 1.0, 0.3333, 0.2396], ["H", 0.3333, 1.0, 0.2617], ["H", 0.1667, 0.1667, 0.2617], ["H", 0.3333, 0.5, 0.2617], ["H", 0.5, 0.8333, 0.2617], ["H", 0.6667, 0.6667, 0.2617], ["H", 0.6667, 0.1667, 0.2617], ["H", 0.8333, 0.5, 0.2617], ["H", 0.0, 0.8333, 0.2617], ["H", 1.0, 0.3333, 0.2617], ["O", 0.1828, 0.3075, 0.9588], ["N", 0.5664, 0.1848, 0.9118], ["Ta", 0.8471, 0.6531, 0.8798], ["Lu", 0.9705, 0.4501, 0.7436], ["O", 0.6191, 0.2004, 0.8565], ["N", 0.6256, 0.4006, 0.7943], ["Ta", 0.7475, 0.9588, 0.7446], ["Ta", 0.4771, 0.0234, 0.7358], ["Lu", 0.4024, 0.1392, 0.8739], ["Lu", 0.6687, 0.0213, 0.6764], ["Lu", 0.5616, 0.3674, 0.9405], ["O", 0.3889, 0.8487, 0.9016], ["Ta", 0.4666, 0.7325, 0.7863], ["O", 0.8387, 0.0245, 0.7], ["O", 0.3956, 0.7668, 0.82], ["N", 0.8093, 0.6211, 0.9601], ["N", 0.9788, 0.646, 0.9084], ["N", 0.6667, 0.4655, 0.8961], ["O", 0.1212, 0.8078, 0.9594], ["O", 0.4987, 0.6193, 0.901], ["O", 0.1705, 0.4843, 0.9069], ["Lu", 0.0261, 0.4981, 0.9352], ["O", 0.9273, 0.9706, 0.8224], ["O", 0.3247, 0.9478, 0.8524], ["Lu", 0.3167, 0.3418, 0.6739], ["Lu", 0.3202, 0.9055, 0.8073], ["Lu", 0.9893, 0.2527, 0.7932], ["O", 0.6662, 0.5956, 0.8492], ["O", 0.9281, 0.9671, 0.748], ["N", 0.8302, 0.7156, 0.7897], ["O", 0.8089, 0.5115, 0.728], ["N", 0.3492, 0.1794, 0.6535], ["O", 0.3899, 0.3347, 0.9068], ["Lu", 0.7147, 0.2821, 0.8148], ["Ta", 0.5034, 0.4814, 0.8791], ["Lu", 0.3189, 0.4228, 0.7452], ["O", 0.6798, 0.3533, 0.6456], ["O", 0.0437, 0.004, 0.6506], ["N", 0.8497, 0.7961, 0.903], ["Lu", 0.8668, 0.8752, 0.6761], ["Ta", 0.6552, 0.5739, 0.8066], ["Lu", 0.5755, 0.6178, 0.6833], ["N", 0.8194, 0.1449, 0.7543], ["O", 0.3818, 0.1925, 0.9601], ["O", 0.3761, 0.56, 0.701], ["O", 0.3384, 0.6182, 0.7561], ["O", 0.5418, 0.4903, 0.747], ["N", 0.5117, 0.045, 0.6508], ["Ta", 0.5247, 0.0028, 0.9249], ["Ta", 0.3124, 0.3938, 0.8243], ["O", 0.3358, 0.9421, 0.7084], ["O", 0.6627, 0.8307, 0.6544], ["Lu", 0.8817, 0.7536, 0.7414], ["N", 0.8315, 0.1697, 0.6477], ["N", 0.6562, 0.8554, 0.7796], ["O", 0.787, 0.1303, 0.8158], ["O", 0.73, 0.749, 0.7141], ["Ta", 0.0097, 0.8442, 0.8111], ["Ta", 0.9505, 0.7649, 0.9394], ["O", 0.8567, 0.0901, 0.8716], ["Lu", 0.32, 0.7164, 0.7193], ["N", 0.4027, 0.8778, 0.7626], ["N", 0.8535, 0.3517, 0.971], ["N", 0.4022, 0.3089, 0.8432], ["Ta", 0.7356, 0.3345, 0.8841], ["Ta", 0.782, 0.9884, 0.8381], ["Lu", 0.011, 0.1861, 0.7239], ["O", 0.2641, 0.3007, 0.7864], ["O", 0.4686, 0.1952, 0.7467], ["O", 0.505, 0.1053, 0.8024], ["O", 0.4677, 0.507, 0.6461], ["Ta", 0.0163, 0.5782, 0.8264], ["Ta", 0.9827, 0.3339, 0.6624], ["O", 0.2385, 0.5966, 0.9614], ["O", 0.9915, 0.5, 0.6468], ["O", 0.8875, 0.3324, 0.9029], ["O", 0.5705, 0.9188, 0.7186], ["Lu", 0.3265, 0.4986, 0.9368], ["N", 0.5373, 0.3895, 0.6935], ["N", 0.9623, 0.3373, 0.7019], ["O", 0.2292, 0.011, 0.9023], ["O", 0.0699, 0.1706, 0.9052], ["O", 0.4661, 0.9744, 0.9626], ["N", 0.9896, 0.756, 0.849], ["O", 0.1032, 0.6282, 0.7166], ["O", 0.2212, 0.2481, 0.7136], ["Lu", 0.1991, 0.1385, 0.9345], ["O", 0.1159, 0.3154, 0.8336], ["O", 0.3607, 0.519, 0.8571], ["N", 0.0902, 0.7312, 0.7976], ["O", 0.6149, 0.1822, 0.7039], ["O", 0.0993, 0.358, 0.7539], ["Lu", 0.4058, 0.2125, 0.7919], ["O", 0.6201, 0.8394, 0.8522], ["Ta", 0.6066, 0.385, 0.7299], ["Lu", 0.1814, 0.8171, 0.8837], ["Lu", 0.4089, 0.726, 0.8663], ["O", 0.0108, 0.8303, 0.701], ["O", 0.1514, 0.3379, 0.6482], ["Lu", 0.8697, 0.9984, 0.9132], ["O", 0.1474, 0.7976, 0.6513], ["O", 0.1658, 0.6285, 0.8529], ["O", 0.4998, 0.5029, 0.9599], ["O", 0.8246, 0.6759, 0.6535], ["O", 0.9874, 0.9675, 0.9541], ["O", 0.686, 0.994, 0.9263], ["N", 0.8411, 0.4601, 0.8513], ["Lu", 0.1993, 0.974, 0.6762], ["Lu", 0.978, 0.638, 0.6793], ["N", 0.9488, 0.4246, 0.797], ["Ta", 0.5382, 0.2171, 0.6678], ["Lu", 0.051, 0.3127, 0.8796], ["N", 0.47, 0.5638, 0.8017], ["O", 0.1919, 0.0084, 0.8014]]}, "structure_after_r2scan": {"lattice_angstrom": [[9.567, 5.524, 0.0], [-9.567, 5.524, 0.0], [0.0, 0.0, 46.037]], "sites_fractional": [["Ga", 0.9978, 0.5026, 0.6064], ["Ga", 0.1648, 0.8304, 0.6113], ["Ga", 0.0089, 0.0031, 0.611], ["Ga", 0.166, 0.3338, 0.6073], ["Ga", 0.3359, 0.6673, 0.6024], ["Ga", 0.336, 0.1689, 0.6123], ["Ga", 0.5002, 0.5005, 0.6086], ["Ga", 0.6683, 0.8326, 0.6126], ["Ga", 0.5001, 0.0078, 0.6118], ["Ga", 0.6706, 0.336, 0.6057], ["Ga", 0.8315, 0.6678, 0.613], ["Ga", 0.8299, 0.1641, 0.6085], ["N", 0.1686, 0.6681, 0.5951], ["N", 0.3295, 0.9986, 0.5967], ["N", 0.1712, 0.1698, 0.5958], ["N", 0.3319, 0.4996, 0.5938], ["N", 0.5035, 0.8378, 0.5973], ["N", 0.4995, 0.3338, 0.595], ["N", 0.668, 0.6691, 0.5965], ["N", 0.8361, 0.9969, 0.5967], ["N", 0.6661, 0.1662, 0.5938], ["N", 0.8351, 0.5076, 0.5946], ["N", 0.9996, 0.8311, 0.5967], ["N", 0.9997, 0.3352, 0.5946], ["Ga", 0.1659, 0.6678, 0.5522], ["Ga", 0.3328, 0.0002, 0.5542], ["Ga", 0.1675, 0.166, 0.5534], ["Ga", 0.3332, 0.4985, 0.5517], ["Ga", 0.5035, 0.8369, 0.5533], ["Ga", 0.4987, 0.3325, 0.5531], ["Ga", 0.6681, 0.6678, 0.554], ["Ga", 0.8342, 0.999, 0.554], ["Ga", 0.6664, 0.1662, 0.5525], ["Ga", 0.833, 0.5022, 0.5526], ["Ga", 0.9993, 0.8326, 0.5542], ["Ga", 0.9995, 0.3329, 0.5525], ["N", 0.0, 0.5, 0.5391], ["N", 0.1667, 0.8333, 0.5391], ["N", 0.0, 0.0, 0.5391], ["N", 0.1667, 0.3333, 0.5391], ["N", 0.3333, 0.6667, 0.5391], ["N", 0.3333, 0.1667, 0.5391], ["N", 0.5, 0.5, 0.5391], ["N", 0.6667, 0.8333, 0.5391], ["N", 0.5, 0.0, 0.5391], ["N", 0.6667, 0.3333, 0.5391], ["N", 0.8333, 0.6667, 0.5391], ["N", 0.8333, 0.1667, 0.5391], ["Ga", 0.0, 0.5, 0.4966], ["Ga", 0.1667, 0.8333, 0.4966], ["Ga", 0.0, 0.0, 0.4966], ["Ga", 0.1667, 0.3333, 0.4966], ["Ga", 0.3333, 0.6667, 0.4966], ["Ga", 0.3333, 0.1667, 0.4966], ["Ga", 0.5, 0.5, 0.4966], ["Ga", 0.6667, 0.8333, 0.4966], ["Ga", 0.5, 0.0, 0.4966], ["Ga", 0.6667, 0.3333, 0.4966], ["Ga", 0.8333, 0.6667, 0.4966], ["Ga", 0.8333, 0.1667, 0.4966], ["N", 0.1667, 0.6667, 0.4827], ["N", 0.3333, 1.0, 0.4827], ["N", 0.1667, 0.1667, 0.4827], ["N", 0.3333, 0.5, 0.4827], ["N", 0.5, 0.8333, 0.4827], ["N", 0.5, 0.3333, 0.4827], ["N", 0.6667, 0.6667, 0.4827], ["N", 0.8333, 1.0, 0.4827], ["N", 0.6667, 0.1667, 0.4827], ["N", 0.8333, 0.5, 0.4827], ["N", 0.0, 0.8333, 0.4827], ["N", 1.0, 0.3333, 0.4827], ["Ga", 0.1667, 0.6667, 0.4402], ["Ga", 0.3333, 1.0, 0.4402], ["Ga", 0.1667, 0.1667, 0.4402], ["Ga", 0.3333, 0.5, 0.4402], ["Ga", 0.5, 0.8333, 0.4402], ["Ga", 0.5, 0.3333, 0.4402], ["Ga", 0.6667, 0.6667, 0.4402], ["Ga", 0.8333, 1.0, 0.4402], ["Ga", 0.6667, 0.1667, 0.4402], ["Ga", 0.8333, 0.5, 0.4402], ["Ga", 0.0, 0.8333, 0.4402], ["Ga", 1.0, 0.3333, 0.4402], ["N", 0.0, 0.5, 0.4263], ["N", 0.1667, 0.8333, 0.4263], ["N", 0.0, 0.0, 0.4263], ["N", 0.1667, 0.3333, 0.4263], ["N", 0.3333, 0.6667, 0.4263], ["N", 0.3333, 0.1667, 0.4263], ["N", 0.5, 0.5, 0.4263], ["N", 0.6667, 0.8333, 0.4263], ["N", 0.5, 0.0, 0.4263], ["N", 0.6667, 0.3333, 0.4263], ["N", 0.8333, 0.6667, 0.4263], ["N", 0.8333, 0.1667, 0.4263], ["Ga", 0.0, 0.5, 0.3838], ["Ga", 0.1667, 0.8333, 0.3838], ["Ga", 0.0, 0.0, 0.3838], ["Ga", 0.1667, 0.3333, 0.3838], ["Ga", 0.3333, 0.6667, 0.3838], ["Ga", 0.3333, 0.1667, 0.3838], ["Ga", 0.5, 0.5, 0.3838], ["Ga", 0.6667, 0.8333, 0.3838], ["Ga", 0.5, 0.0, 0.3838], ["Ga", 0.6667, 0.3333, 0.3838], ["Ga", 0.8333, 0.6667, 0.3838], ["Ga", 0.8333, 0.1667, 0.3838], ["N", 0.1667, 0.6667, 0.3699], ["N", 0.3333, 1.0, 0.3699], ["N", 0.1667, 0.1667, 0.3699], ["N", 0.3333, 0.5, 0.3699], ["N", 0.5, 0.8333, 0.3699], ["N", 0.5, 0.3333, 0.3699], ["N", 0.6667, 0.6667, 0.3699], ["N", 0.8333, 1.0, 0.3699], ["N", 0.6667, 0.1667, 0.3699], ["N", 0.8333, 0.5, 0.3699], ["N", 0.0, 0.8333, 0.3699], ["N", 1.0, 0.3333, 0.3699], ["H", 0.3333, 1.0, 0.3477], ["H", 0.1667, 0.1667, 0.3477], ["H", 0.3333, 0.5, 0.3477], ["H", 0.5, 0.8333, 0.3477], ["H", 0.6667, 0.6667, 0.3477], ["H", 0.6667, 0.1667, 0.3477], ["H", 0.8333, 0.5, 0.3477], ["H", 0.0, 0.8333, 0.3477], ["H", 1.0, 0.3333, 0.3477], ["Ga", 0.9878, 0.4869, 0.0021], ["Ga", 0.1587, 0.8287, 0.9989], ["Ga", 0.998, 0.9962, 0.9968], ["Ga", 0.1717, 0.3285, 0.9984], ["Ga", 0.3137, 0.6526, 0.9985], ["Ga", 0.3436, 0.1693, 0.9994], ["Ga", 0.5011, 0.5014, 0.9999], ["Ga", 0.6645, 0.8356, 0.0058], ["Ga", 0.493, 0.9958, 0.0018], ["Ga", 0.6934, 0.3384, 0.0002], ["Ga", 0.8289, 0.6602, 0.0004], ["Ga", 0.8388, 0.193, 0.9971], ["N", 0.1564, 0.6628, 0.0141], ["N", 0.3265, 0.9952, 0.014], ["N", 0.1679, 0.1593, 0.0124], ["N", 0.3334, 0.4975, 0.014], ["N", 0.4902, 0.824, 0.0128], ["N", 0.5141, 0.3378, 0.0127], ["N", 0.6662, 0.6698, 0.0143], ["N", 0.8339, 0.0093, 0.0097], ["N", 0.6623, 0.1592, 0.0146], ["N", 0.8355, 0.5056, 0.0178], ["N", 0.9936, 0.8331, 0.0136], ["N", 0.0114, 0.3319, 0.0155], ["Ga", 0.1648, 0.6664, 0.0561], ["Ga", 0.3311, 0.9994, 0.0561], ["Ga", 0.1668, 0.1658, 0.0552], ["Ga", 0.3326, 0.4992, 0.0559], ["Ga", 0.4967, 0.8313, 0.0565], ["Ga", 0.5029, 0.3341, 0.0555], ["Ga", 0.6667, 0.6652, 0.0569], ["Ga", 0.8363, 0.0042, 0.0555], ["Ga", 0.6665, 0.1663, 0.0565], ["Ga", 0.8335, 0.5008, 0.0582], ["Ga", 0.9994, 0.8335, 0.0557], ["Ga", 0.0023, 0.3333, 0.0567], ["N", 0.0, 0.5, 0.0703], ["N", 0.1667, 0.8333, 0.0703], ["N", 0.0, 0.0, 0.0703], ["N", 0.1667, 0.3333, 0.0703], ["N", 0.3333, 0.6667, 0.0703], ["N", 0.3333, 0.1667, 0.0703], ["N", 0.5, 0.5, 0.0703], ["N", 0.6667, 0.8333, 0.0703], ["N", 0.5, 0.0, 0.0703], ["N", 0.6667, 0.3333, 0.0703], ["N", 0.8333, 0.6667, 0.0703], ["N", 0.8333, 0.1667, 0.0703], ["Ga", 0.0, 0.5, 0.1128], ["Ga", 0.1667, 0.8333, 0.1128], ["Ga", 0.0, 0.0, 0.1128], ["Ga", 0.1667, 0.3333, 0.1128], ["Ga", 0.3333, 0.6667, 0.1128], ["Ga", 0.3333, 0.1667, 0.1128], ["Ga", 0.5, 0.5, 0.1128], ["Ga", 0.6667, 0.8333, 0.1128], ["Ga", 0.5, 0.0, 0.1128], ["Ga", 0.6667, 0.3333, 0.1128], ["Ga", 0.8333, 0.6667, 0.1128], ["Ga", 0.8333, 0.1667, 0.1128], ["N", 0.1667, 0.6667, 0.1267], ["N", 0.3333, 1.0, 0.1267], ["N", 0.1667, 0.1667, 0.1267], ["N", 0.3333, 0.5, 0.1267], ["N", 0.5, 0.8333, 0.1267], ["N", 0.5, 0.3333, 0.1267], ["N", 0.6667, 0.6667, 0.1267], ["N", 0.8333, 1.0, 0.1267], ["N", 0.6667, 0.1667, 0.1267], ["N", 0.8333, 0.5, 0.1267], ["N", 0.0, 0.8333, 0.1267], ["N", 1.0, 0.3333, 0.1267], ["Ga", 0.1667, 0.6667, 0.1692], ["Ga", 0.3333, 1.0, 0.1692], ["Ga", 0.1667, 0.1667, 0.1692], ["Ga", 0.3333, 0.5, 0.1692], ["Ga", 0.5, 0.8333, 0.1692], ["Ga", 0.5, 0.3333, 0.1692], ["Ga", 0.6667, 0.6667, 0.1692], ["Ga", 0.8333, 1.0, 0.1692], ["Ga", 0.6667, 0.1667, 0.1692], ["Ga", 0.8333, 0.5, 0.1692], ["Ga", 0.0, 0.8333, 0.1692], ["Ga", 1.0, 0.3333, 0.1692], ["N", 0.0, 0.5, 0.1831], ["N", 0.1667, 0.8333, 0.1831], ["N", 0.0, 0.0, 0.1831], ["N", 0.1667, 0.3333, 0.1831], ["N", 0.3333, 0.6667, 0.1831], ["N", 0.3333, 0.1667, 0.1831], ["N", 0.5, 0.5, 0.1831], ["N", 0.6667, 0.8333, 0.1831], ["N", 0.5, 0.0, 0.1831], ["N", 0.6667, 0.3333, 0.1831], ["N", 0.8333, 0.6667, 0.1831], ["N", 0.8333, 0.1667, 0.1831], ["Ga", 0.0, 0.5, 0.2257], ["Ga", 0.1667, 0.8333, 0.2257], ["Ga", 0.0, 0.0, 0.2257], ["Ga", 0.1667, 0.3333, 0.2257], ["Ga", 0.3333, 0.6667, 0.2257], ["Ga", 0.3333, 0.1667, 0.2257], ["Ga", 0.5, 0.5, 0.2257], ["Ga", 0.6667, 0.8333, 0.2257], ["Ga", 0.5, 0.0, 0.2257], ["Ga", 0.6667, 0.3333, 0.2257], ["Ga", 0.8333, 0.6667, 0.2257], ["Ga", 0.8333, 0.1667, 0.2257], ["N", 0.1667, 0.6667, 0.2396], ["N", 0.3333, 1.0, 0.2396], ["N", 0.1667, 0.1667, 0.2396], ["N", 0.3333, 0.5, 0.2396], ["N", 0.5, 0.8333, 0.2396], ["N", 0.5, 0.3333, 0.2396], ["N", 0.6667, 0.6667, 0.2396], ["N", 0.8333, 1.0, 0.2396], ["N", 0.6667, 0.1667, 0.2396], ["N", 0.8333, 0.5, 0.2396], ["N", 0.0, 0.8333, 0.2396], ["N", 1.0, 0.3333, 0.2396], ["H", 0.3333, 1.0, 0.2617], ["H", 0.1667, 0.1667, 0.2617], ["H", 0.3333, 0.5, 0.2617], ["H", 0.5, 0.8333, 0.2617], ["H", 0.6667, 0.6667, 0.2617], ["H", 0.6667, 0.1667, 0.2617], ["H", 0.8333, 0.5, 0.2617], ["H", 0.0, 0.8333, 0.2617], ["H", 1.0, 0.3333, 0.2617], ["O", 0.1815, 0.3088, 0.959], ["N", 0.5636, 0.1842, 0.9124], ["Ta", 0.8453, 0.6521, 0.8793], ["Lu", 0.9862, 0.463, 0.7441], ["O", 0.6146, 0.2035, 0.8566], ["N", 0.6265, 0.4073, 0.7963], ["Ta", 0.75, 0.9609, 0.7451], ["Ta", 0.4874, 0.0313, 0.7369], ["Lu", 0.3996, 0.1388, 0.8735], ["Lu", 0.6722, 0.0203, 0.6762], ["Lu", 0.5569, 0.3695, 0.9398], ["O", 0.3878, 0.8492, 0.902], ["Ta", 0.4667, 0.7341, 0.7863], ["O", 0.8423, 0.0249, 0.7004], ["O", 0.3986, 0.7717, 0.82], ["N", 0.8055, 0.6182, 0.9603], ["N", 0.9773, 0.6458, 0.9086], ["N", 0.664, 0.4657, 0.896], ["O", 0.1179, 0.808, 0.9597], ["O", 0.4927, 0.6177, 0.9008], ["O", 0.1634, 0.4795, 0.907], ["Lu", 0.0191, 0.4944, 0.9346], ["O", 0.9293, 0.972, 0.8232], ["O", 0.3218, 0.9473, 0.8523], ["Lu", 0.3207, 0.3459, 0.6748], ["Lu", 0.3227, 0.9095, 0.8069], ["Lu", 0.9884, 0.2532, 0.7936], ["O", 0.6646, 0.5956, 0.849], ["O", 0.9323, 0.9721, 0.7489], ["N", 0.8356, 0.72, 0.7895], ["O", 0.819, 0.5167, 0.7271], ["N", 0.3538, 0.183, 0.6539], ["O", 0.3866, 0.3359, 0.9073], ["Lu", 0.7159, 0.2861, 0.8154], ["Ta", 0.5003, 0.4809, 0.8782], ["Lu", 0.324, 0.4294, 0.7463], ["O", 0.6836, 0.3523, 0.6452], ["O", 0.0492, 0.0047, 0.6502], ["N", 0.8488, 0.7932, 0.9036], ["Lu", 0.8738, 0.8787, 0.6761], ["Ta", 0.6551, 0.5814, 0.8061], ["Lu", 0.5824, 0.6193, 0.6838], ["N", 0.8135, 0.1441, 0.7549], ["O", 0.3781, 0.194, 0.9604], ["O", 0.3849, 0.5643, 0.7018], ["O", 0.3331, 0.6205, 0.7563], ["O", 0.5478, 0.489, 0.7466], ["N", 0.5142, 0.0457, 0.6514], ["Ta", 0.5233, 0.0021, 0.9253], ["Ta", 0.3078, 0.3922, 0.8244], ["O", 0.3458, 0.9539, 0.7089], ["O", 0.67, 0.8354, 0.654], ["Lu", 0.8892, 0.7595, 0.7419], ["N", 0.8375, 0.1722, 0.6486], ["N", 0.6582, 0.854, 0.7802], ["O", 0.7883, 0.1344, 0.8163], ["O", 0.7377, 0.7509, 0.7141], ["Ta", 0.0117, 0.8454, 0.8109], ["Ta", 0.9465, 0.7613, 0.9393], ["O", 0.8506, 0.087, 0.8715], ["Lu", 0.332, 0.726, 0.7194], ["N", 0.4093, 0.8835, 0.7628], ["N", 0.8519, 0.3517, 0.9717], ["N", 0.3969, 0.3094, 0.8447], ["Ta", 0.7322, 0.3348, 0.8843], ["Ta", 0.78, 0.9871, 0.8373], ["Lu", 0.0145, 0.1878, 0.7242], ["O", 0.2631, 0.3002, 0.7867], ["O", 0.479, 0.203, 0.7475], ["O", 0.5076, 0.1114, 0.8027], ["O", 0.4685, 0.5147, 0.6462], ["Ta", 0.0196, 0.5815, 0.8265], ["Ta", 0.9888, 0.3386, 0.6625], ["O", 0.2399, 0.5979, 0.9616], ["O", 0.9948, 0.5041, 0.6472], ["O", 0.8803, 0.3284, 0.9043], ["O", 0.5762, 0.9231, 0.7186], ["Lu", 0.3246, 0.4995, 0.9357], ["N", 0.5426, 0.3932, 0.6926], ["N", 0.9729, 0.3446, 0.7018], ["O", 0.2254, 0.01, 0.9023], ["O", 0.0623, 0.1702, 0.9058], ["O", 0.4629, 0.9751, 0.9629], ["N", 0.9872, 0.7556, 0.8489], ["O", 0.1152, 0.6385, 0.7164], ["O", 0.2256, 0.2544, 0.7146], ["Lu", 0.1971, 0.1402, 0.9336], ["O", 0.113, 0.3163, 0.8342], ["O", 0.3643, 0.5241, 0.8559], ["N", 0.0959, 0.7337, 0.7979], ["O", 0.6224, 0.1947, 0.7042], ["O", 0.0998, 0.3571, 0.7545], ["Lu", 0.4092, 0.2188, 0.7916], ["O", 0.6209, 0.8388, 0.8527], ["Ta", 0.6149, 0.3867, 0.7287], ["Lu", 0.1795, 0.8165, 0.8838], ["Lu", 0.4088, 0.7284, 0.866], ["O", 0.0186, 0.8355, 0.701], ["O", 0.1576, 0.3426, 0.6481], ["Lu", 0.8633, 0.9943, 0.9125], ["O", 0.1532, 0.7988, 0.6513], ["O", 0.1677, 0.6311, 0.8532], ["O", 0.496, 0.5048, 0.9604], ["O", 0.8274, 0.6765, 0.6537], ["O", 0.9863, 0.9679, 0.9543], ["O", 0.6847, 0.9932, 0.9284], ["N", 0.8468, 0.4615, 0.8527], ["Lu", 0.2086, 0.9752, 0.6765], ["Lu", 0.9826, 0.6395, 0.6805], ["N", 0.9525, 0.4284, 0.7976], ["Ta", 0.5425, 0.2206, 0.6679], ["Lu", 0.0405, 0.3088, 0.8794], ["N", 0.4655, 0.5635, 0.8011], ["O", 0.194, 0.0111, 0.8012]]}, "definitions": "The barrier for holes is the channel's valence edge less the insulator's, and that for electrons is the insulator's conduction edge less the channel's. By our own rule, the glass's valence edge passes over one filled level for every 20 anions, which in oxides usually puts it 0.2 to 0.7 eV under the highest, and with nitrogen can put it further. Its conduction edge passes over up to as many empty levels that are spread over fewer than ten atoms.", "run_times": ["r²SCAN and HSE06 on the channel's crystal (4 atoms): 11 s on 16 vCPUs (Intel Xeon).", "melt, quench and vibrations of the glass with PET-MAD, 6 runs (106 atoms): 2,332 to 2,651 s each on 4 vCPUs (AMD EPYC).", "r²SCAN relaxation of the glass in the DFT code, 6 runs (106 atoms): 667 to 1,831 s each on 16 vCPUs (AMD EPYC, Intel Xeon).", "levels of the glass in the DFT code, once with HSE06 and twice with dielectric-dependent PBE0, 6 runs (106 atoms): 679 to 991 s each on 16 vCPUs (Intel Xeon).", "melt and quench of the insulator on the channel with PET-MAD, 10 runs (282 atoms): 724 to 1,543 s each on 16 vCPUs (AMD EPYC, Intel Xeon).", "r²SCAN relaxation of the stack in the DFT code, 10 runs (372 atoms): 419 to 1,287 s each on 16 vCPUs (Intel Xeon)."]}